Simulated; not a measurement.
{"formula": "C10H16N8O3", "space_group": "I4_1", "property": "Bader charges", "method": {"name": "r²SCAN+rVV10, with Bader's analysis of the density", "program": "our DFT code", "known_error": "In our tests on over 100 crystals, our DFT code's and VASP's mean charges of an element differed by 0.01 e in the median, and by about 0.3 e at most, in perchlorates, where our DFT code's match a calculation with all the electrons."}, "notes": ["Sites are numbered by element in the order of the structure's list, and are given only where an element's atoms differ by 0.05 e or more.", "A Bader charge is not an oxidation state: in a salt it's usually smaller, and in an alloy it also counts how the atoms share the space.", "Our own script averages the atoms' charges, and gives any maximum of the density on a bond between two like atoms of a non-metal or metalloid to those atoms.", "The remaining notes are on the crystal's structure and ground state.", "In a crystal of molecules, the gap in r²SCAN+rVV10 was typically 35 to 45% narrower than by G₀W₀ in our tests."], "structure": {"cell": {"a": 9.565, "c": 13.747}, "sites": [["C", "8b", 0.002, 0.2151, -0.0064], ["C", "8b", 0.0286, 0.0696, 0.7437], ["C", "8b", 0.051, 0.2928, 0.7533], ["C", "8b", 0.0614, 0.804, 0.0945], ["C", "8b", 0.1837, 0.2401, 0.75], ["H", "8b", 0.0061, 0.9197, 0.3609], ["H", "8b", 0.0196, 0.4004, 0.7593], ["H", "8b", 0.0403, 0.6763, 0.481], ["H", "8b", 0.061, 0.1219, 0.9731], ["H", "8b", 0.0796, 0.7693, 0.9396], ["H", "8b", 0.0758, 0.7143, 0.2824], ["H", "8b", 0.1707, 0.7865, 0.4607], ["H", "8b", 0.212, 0.2856, 0.4998], ["O", "4a", 0, 0, 0.3171], ["O", "8b", 0.009, 0.7485, 0.1669], ["N", "8b", 0.0453, 0.8125, 0.749], ["N", "8b", 0.0801, 0.7467, 0.4323], ["N", "8b", 0.0981, 0.3311, -0.0068], ["N", "8b", 0.1131, 0.6734, 0.3463]], "relaxed_in": "r²SCAN+rVV10", "starting_structure": "a measured one from the Crystallography Open Database"}, "values": {"mean_charges_e": {"C": 0.76, "H": 0.3, "O": -1.25, "N": -1.07}, "charges_of_unlike_sites_e": {"C1": 0.35, "C2": 1.04, "C3": 0.47, "C4": 1.55, "C5": 0.37, "H1": 0.6, "H2": 0.06, "H3": 0.44, "H4": 0.11, "H5": 0.1, "H6": 0.52, "H7": 0.42, "H8": 0.13, "N1": -1.26, "N2": -0.75, "N3": -1.31, "N4": -0.97}, "mean_basin_volumes_Å3": {"C": 8.3, "H": 4.2, "O": 17.3, "N": 13.4}}, "ground_state": {"method": "r²SCAN+rVV10", "program": "our DFT code", "energy_above_hull_meV_per_atom": 204, "magnetic_order": "none"}, "notes_on_the_results": {"notes": ["The remaining notes are on the crystal's structure and ground state.", "Its volume ends 7% smaller than in the measured structure from which it began. The calculation leaves out thermal and zero-point expansion."]}, "run_times": {"this_property": ["Our DFT code, r²SCAN+rVV10 single point with Bader charges (74 atoms, 4×4×4 k-mesh): 41 s on 16 vCPUs (Intel Xeon)."]}}